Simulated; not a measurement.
{"formula": "MnPd2Cu2Au", "space_group": "Pmc2_1", "property": "magnetic ground state among collinear orders", "method": {"name": "r²SCAN", "program": "dft", "known_error": "On metals of V to Ni other than oxides and halides in our tests, it told rightly whether a magnet has a net moment or is an antiferromagnet in 82 of 96, made strong magnets' net moments 14% too large on average, and gave moments to 13 of 22 that have no magnetic order. Its competing phases and elements may have used any of our builds. Put on one zero, their energies agreed within 0.13 meV per atom in nine of ten, but about one magnetic run in fifty ended in another state."}, "notes": ["The moments are spins alone, and a site's is that within a sphere whose radius is about 0.4 of its atom's shortest bond.", "A label such as Pd1 counts that element's sites, in the structure's order.", "The values with spin–orbit coupling rest on a further run, with no atom moved and the spins started along c. All the others leave it out.", "Plain r²SCAN's moments in the antiferromagnetic metals that we tested were about right where the measured ones are large, but 1 to 2 μB too high where those are about 2 μB or less. Plain r²SCAN also gives moments, small or large, to many metals that have no magnetic order."], "caution": "Some of these results are doubtful; see the notes after them.", "values": {"magnetic_order": "antiferromagnetic", "kind_of_order_is_decided_in_this_method": true, "net_moment_μB_per_formula_unit": 0.0, "site_moments_μB": {"Mn": [4.11, -4.11], "Pd1": [0.07, -0.07], "Cu1": [0.05, -0.05]}, "with_spin_orbit": {"sizes_of_spin_moments_μB": {"Mn": 4.1}}, "without_it_on_the_same_k_points": {"sizes_of_spin_moments_μB": {"Mn": 4.11}}, "list_of_orders": [{"order": "the ground state's order (spins opposed in all of the Mn–Mn pairs at 2.80 Å, none at 3.74 Å and all at 8.18 Å)", "energy_meV_per_magnetic_atom": -71}, {"order": "spins opposed in all of the Mn–Mn pairs at 2.80 Å, none at 3.74 Å and none at 8.18 Å", "energy_meV_per_magnetic_atom": -46}, {"order": "spins opposed in half of the Mn–Mn pairs at 2.80 Å, none at 3.74 Å and none at 8.18 Å", "energy_meV_per_magnetic_atom": -30}, {"order": "spins opposed in half of the Mn–Mn pairs at 2.80 Å, none at 3.74 Å and all at 8.18 Å", "energy_meV_per_magnetic_atom": -8.2}, {"order": "parallel spins", "energy_meV_per_magnetic_atom": 0}]}, "structure": {"cell": {"a": 3.768, "b": 8.196, "c": 5.527}, "sites": [["Mn", "2a", 0, 0.0056, 0], ["Pd", "2a", 0, 0.3545, -0.0014], ["Pd", "2b", 0.5, 0.1696, 0.7483], ["Cu", "2a", 0, 0.3372, 0.5074], ["Cu", "2b", 0.5, 0.4961, 0.7493], ["Au", "2b", 0.5, 0.1772, 0.2546]], "relaxed_in": "r²SCAN", "starting_structure": "a calculated one from the Alexandria database"}, "ground_state": {"method": "r²SCAN", "program": "dft", "energy_above_hull_meV_per_atom": 51}, "notes_on_the_results": {"notes": ["By their coarse meshes of k-points, the list's energies can be several meV off.", "Spins are opposed in all of the Mn–Mn pairs at 2.77 Å and in none at 3.77 Å. The spins form alternating (012) layers, 2.6 Å apart.", "This is the lowest state found from 12 collinear starts. The list's distances and energies, per Mn, are from rougher runs with fewer k-points, on the structure relaxed from parallel spins. With the two compared states relaxed and with the full k-points, this state lies 80 meV per Mn below parallel spins. The list leaves out further states, from −4.7 up."]}}